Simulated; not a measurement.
{"formula": "RaV(PO4)2", "space_group": "C2/m", "property": "refractive index and optical absorption", "method": {"name": "r²SCAN+U by independent particles, moved to HSE06's gap, without excitons, local fields, phonons or spin–orbit coupling", "program": "dft", "known_error": "We have no test on magnets, and in our tests on 54 other crystals with direct gaps over 1.2 eV, it missed the refractive index measured below the gap by 3% on average."}, "notes": ["The onsets share the error of HSE06's gap. In our tests on seven magnetic oxides of Ti or V, HSE06's gap was 0.9 to 2.2 eV wider than the measured one.", "The remaining notes are on the crystal's structure and ground state.", "Nearly all the compounds of Ra from which the hull is built are copies of like elements' compounds, so a missing competing phase is likelier than usual.", "r²SCAN+U can choose the wrong magnetic order, or give one to a crystal that really has none.", "A U can give moments to a compound with one d electron that really has none, as it does the metal SrVO₃, and VO₂, whose ions really pair."], "caution": "Some of these results are doubtful; see the notes after them.", "structure": {"cell": {"a": 8.182, "b": 5.211, "c": 7.931, "beta": 95.57}, "sites": [["Ra", "2a", 0, 0, 0], ["V", "2c", 0, 0, 0.5], ["P", "4i", 0.3692, 0, 0.6994], ["O", "4i", 0.2227, 0, 0.5606], ["O", "4i", 0.3179, 0, 0.8779], ["O", "8j", 0.0273, 0.2576, 0.3249]], "relaxed_in": "r²SCAN+U (U = 1 eV on V)", "starting_structure": "a guess, made by putting other elements into another crystal's structure, with its cell estimated from like compounds, by learned potentials and a fit to DFT's volumes"}, "values": {"refractive_index_at_long_wavelengths": 1.81, "electronic_permittivity": 3.27, "refractive_index_at_589_nm": 1.86, "refractive_index_at_589_nm_by_polarisation": {"at 16° from c": 1.8, "along b": 1.82, "at 21° from a": 1.95}, "birefringence_at_long_wavelengths": 0.126, "birefringence_at_589_nm": 0.156, "abbe_number": 22, "onset_of_direct_absorption_at_1_per_μm_eV": 3.18, "onset_above_band_gap_eV": 0.15, "onset_of_direct_absorption_at_10_per_μm_eV": 4.24, "direct_absorption_at_589_nm_per_μm": 0, "efficiency_of_an_ideal_solar_cell_0.5_μm_thick_by_direct_absorption_percent": 1.0}, "ground_state": {"method": "r²SCAN+U", "program": "dft", "energy_above_hull_meV_per_atom": 0, "magnetic_order": "antiferromagnetic"}, "notes_on_the_results": {"notes": ["Every transition is moved up by 1.66 eV, which makes the least direct gap 3.11 eV, as in HSE06. The band gap in HSE06 is 3.03 eV, and without phonons nothing is absorbed between the two.", "The transition across r²SCAN+U's least direct gap is forbidden or nearly so: its Kane energy 2|p|²/m is under 0.01 eV. No transition at that point up to 3.0 eV higher has a mean Kane energy of 1 eV.", "Some polarisation reaches 1 per μm at 3.14 eV, but from 3.38 to 3.90 eV none does, and only at 4.06 eV do they all. The first polarisation lies at 33° from a and the last at 19° from c, 68° apart. In between, the strongest absorption falls back to 0.00 per μm, at 3.60 eV.", "Up to 10 eV, the mean ε₂, smoothed by 0.1 eV, has 7 peaks, of which the lowest in energy and the most prominent are 2.7 at 4.6 eV, 2.0 at 5.2 eV, 1.7 at 6.9 eV and 1.8 at 8.4 eV.", "Sunlight (AM1.5G) offers 1.7 mA/cm² above the band gap of 3.03 eV, of which a film 500 nm thick on a mirror, with no reflection at its front, absorbs 0.4 by direct transitions. With only the radiative loss of a perfect absorber with that gap, a film's efficiency would be 1.0%. That is as uncertain as the absorption near the edge.", "The shift exceeds the gap that it corrects, so the strength of the absorption near the edge is uncertain. Where that absorption is strong, the index is uncertain too, even at long wavelengths. In a magnet one shift for all transitions is crude, and those within an ion's own shell, which colour many such crystals, are missing.", "A weaker band lies below the main absorption, and the onset at 1 per μm may be either's."]}, "run_times": {"this_property": ["HSE06 single point with band energies (24 atoms, 24 k-points, bands at 6 k-points, spin-polarised): 58 s on 32 vCPUs (Intel Xeon).", "r²SCAN+U single point with independent-particle optics, 2 runs (24 atoms, 128 k-points, spin-polarised): 2.2 min (1 k-point for the optics, 51 empty bands) and 39 min (92 empty bands, k·p interpolation between the k-points) on 16 vCPUs (Intel Xeon).", "Together these used 11 vCPU-hours."]}}